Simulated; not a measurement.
{"formula": "Au8Zn", "space_group": "I4/mmm", "property": "Mössbauer parameters", "of": {"nucleus": "197Au"}, "method": {"name": "r²SCAN", "program": "dft", "known_error": "Those of linear gold(I) were 11 to 38% too small, and those of square-planar gold(III) up to 1.9 mm/s off, most of all where the measured one is near zero."}, "notes": ["Spin–orbit coupling is left out, which can move the gradients at and beside Au. In our tests it moved some heavy elements' by next to nothing, and Bi's in Bi₂Se₃ by over half."], "values": {"sites": {"Au1": {"isomer_shift_mm_per_s": null, "quadrupole_splitting_mm_per_s": -0.72, "Vzz_1e21_V_per_m2": -6.79, "asymmetry": 0.1, "Vzz_axis": "at right angles to c"}, "Au2": {"isomer_shift_mm_per_s": null, "quadrupole_splitting_mm_per_s": 0.47, "Vzz_1e21_V_per_m2": 4.08, "asymmetry": 0.7, "Vzz_axis": "at right angles to c (along its bonds to Au and Zn)"}}}, "structure": {"cell": {"a": 8.802, "c": 3.988}, "sites": [["Au", "8h", 0.3384, 0.3384, 0], ["Au", "8i", 0.3302, 0, 0], ["Zn", "2a", 0, 0, 0]], "relaxed_in": "r²SCAN", "starting_structure": "a guess, made by putting other elements into a known structure and scaling its cell"}, "ground_state": {"method": "r²SCAN", "program": "dft", "energy_above_hull_meV_per_atom": 8, "magnetic_order": "none"}, "notes_on_the_results": {"notes": ["The parameters are for atoms at rest. Velocities are for the γ ray of 77.3 keV. The splitting has the sign of eQVzz, for the ground level's tabulated quadrupole moment Q of +547 mb (Stone, IAEA, INDC(NDS)-0833, 2021). A site's number counts its element's sites in the structure's order.", "At Au1 the isomer shift comes out as −0.26 mm/s.", "At Au2 the isomer shift comes out as −0.56 mm/s.", "By Löwdin's projections in the DFT code, Au1's d orbitals hold 9.78 electrons, and dxy + dx²−y² − (dxz + dyz)/2 − dz² is +0.01, with z along the axis of Vzz; Au2's d orbitals hold 9.78 electrons, and dxy + dx²−y² − (dxz + dyz)/2 − dz² is 0.00, with z along the axis of Vzz. These counts move charge from anions to cations, so they compare only between sites with like neighbours, and to about 0.03 electron. A positive imbalance makes Vzz more positive, but uneven p orbitals, which aren't counted, often outweigh it.", "The isomer shift is against a source in Pt, from the density at the nucleus by a straight line that is fitted to the measured shifts of 12 sites. It misses those by nearly a fifth of their range, so the shift isn't given as a value."]}, "run_times": {"this_property": ["r²SCAN single point with electric field gradients (9 atoms, 3,000 k-points): 2.2 min on 4 vCPUs (Intel Xeon).", "r²SCAN single point with electric field gradients on a coarser k-mesh as a check (9 atoms, 1,296 k-points): 27 s on 4 vCPUs (Intel Xeon).", "r²SCAN single point (9 atoms, 648 k-points): 58 s on 4 vCPUs (Intel Xeon).", "Together these used 15 vCPU-minutes."]}}